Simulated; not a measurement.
{"formula": "Zr5In2C3", "space_group": "R-3m", "property": "optical response and colour of a metal", "method": {"name": "r²SCAN", "program": "dft", "known_error": "In our tests on 21 metals, its reflectance near 633 nm missed the measured one by 4 percentage points in the median, but by 19 to 28 in copper, TiN and AuAl₂, and in an earlier test by 38 in VN."}, "notes": ["The spectrum is that of independent particles, without local fields or spin–orbit coupling. The free electrons' damping isn't calculated, but taken as 0.1 eV. The transitions between bands are smeared by 0.1 eV, and their lifetimes, which would smooth peaks and dips, are left out.", "A reflectance is a flat surface's at normal incidence, and the colour is that of its mirror reflection in daylight. They and ε are means over polarisations. The film is free-standing and has that mean ε, and the sunlight is AM1.5G. The sphere is far smaller than the wavelength, and a value for a range is a mean over photon energy.", "The lowest plasmon is taken as the first energy at which ε₁ rises through zero with an ε₂ under 2, or under 5 if that zero is sharp. The strongest peak of energy loss can lie far higher. Over 8 eV ε₁ often grazes zero, so the plasmon can be many eV wide, and another zero could have counted. Its energy hasn't been tested against measurement."], "structure": {"cell": {"a": 3.364, "c": 53.093}, "sites": [["Zr", "3a", 0, 0, 0], ["Zr", "6c", 0, 0, 0.1901], ["Zr", "6c", 0, 0, 0.2849], ["In", "6c", 0, 0, 0.096], ["C", "3b", 0, 0, 0.5], ["C", "6c", 0, 0, 0.36]], "relaxed_in": "r²SCAN", "starting_structure": "a calculated one, made by putting other elements into a structure from the Materials Project or the Crystallography Open Database and relaxing it with the learned potential PET-OMat"}, "values": {"unscreened_plasma_energy_of_free_electrons_eV": 3.56, "least_unscreened_plasma_energy_over_polarisations_eV": 1.43, "polarisation_of_plasmon_and_onset": "across c", "lowest_plasmon_eV": 15.78, "interband_onset_eV": null, "reflectance_percent": {"450 nm": 46, "550 nm": 50, "633 nm": 49, "650 nm": 49}, "permittivity_at_633_nm": {"ε1": 4.8, "ε2": 18}, "interband_ε2": {"0.5 eV": 31, "0.75 eV": 25, "1 eV": 23, "1.25 eV": 18, "1.5 eV": 17, "2 eV": 18, "3 eV": 12, "5 eV": 9.4}, "colour_CIELAB": {"L*": 75, "a*": -1, "b*": 3, "C*": 3}, "sunlight_absorbed_by_an_opaque_piece_percent": 49, "daylight_through_a_10_nm_film_percent": 25, "width_of_hyperbolic_range_eV": 0.0, "absorption_of_a_small_sphere_in_water_um2_per_um3": {"400 to 700 nm": 15, "700 to 1350 nm": 5.8}, "mean_interband_ε2_from_800_to_2500_nm": 22}, "ground_state": {"method": "r²SCAN", "program": "dft", "energy_above_hull_meV_per_atom": 0, "magnetic_order": "none"}, "notes_on_the_results": {"notes": ["The free electrons' plasma energy is 3.56 eV (4.2 across c and 1.4 along c). The plasmon is given for light polarised across c, where the crystal conducts best. That polarisation's ε₁ first rises through zero at 1.30 eV, but with an ε₂ of 17 that is too damped to count as a plasmon. The lowest zero that is sharp, or has little loss, is the plasmon at 15.78 eV.", "For light polarised across c, the ε₂ of the transitions between bands is already over 1 at 0.3 eV, the lowest energy that is looked at, so no onset is given. A clear window, in which it stays under 1 just above the plasmon, is looked for only where the plasmon lies under 5 eV.", "At 633 nm, depending on the polarisation, it reflects 50% across c and 47% along c, a contrast of 3 points.", "The absorption of a small sphere of it in water has no strong, clear peak between 0.5 and 5 eV, but rises to 50 μm² per μm³ by 5 eV. The sphere's plasmon needs ε₁ near −3.5 and a small ε₂.", "From 0.3 eV, the lowest energy that is looked at, to 1.29 eV, ε₁ is negative for one polarisation and positive for another, and that is the widest of several such stretches. But to count as hyperbolic it has to be larger in size than ε₂ in both, and no such range is 0.05 eV wide. Within that stretch it comes nearest at 0.59 eV, where ε is −31 + 41i across c and 16 + 21i along c."]}, "run_times": {"this_property": ["r²SCAN single point with independent-particle optics (10 atoms, 338 k-points, 169-point k-mesh for the optics, 128 bands, k·p interpolation between the k-points): 82 s on 4 vCPUs (AMD EPYC)."]}}